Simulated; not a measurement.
{"formula": "Sb", "space_group": "Cmce", "property": "optical response and colour of a metal", "method": {"name": "r²SCAN+rVV10", "program": "dft", "known_error": "In our tests on 21 metals, its reflectance near 633 nm missed the measured one by 4 percentage points in the median, but by 19 to 28 in copper, TiN and AuAl₂, and in an earlier test by 38 in VN."}, "notes": ["The spectrum is that of independent particles, without local fields or spin–orbit coupling. The free electrons' damping isn't calculated, but taken as 0.1 eV. The transitions between bands are smeared by 0.1 eV, and their lifetimes, which would smooth peaks and dips, are left out.", "A reflectance is a flat surface's at normal incidence, and the colour is that of its mirror reflection in daylight. They and ε are means over polarisations. The film is free-standing and has that mean ε, and the sunlight is AM1.5G. The sphere is far smaller than the wavelength, and a value for a range is a mean over photon energy.", "Local fields would change ε most for light polarised perpendicular to its layers.", "The lowest plasmon is taken as the first energy at which ε₁ rises through zero with an ε₂ under 2, or under 5 if that zero is sharp. The strongest peak of energy loss can lie far higher. Over 8 eV ε₁ often grazes zero, so the plasmon can be many eV wide, and another zero could have counted. Its energy hasn't been tested against measurement."], "caution": "The crystal's structure or ground state is in some doubt; see the notes after the results.", "structure": {"cell": {"a": 4.29, "b": 12.311, "c": 4.835}, "sites": [["Sb", "8f", 0, 0.1145, 0.0498]], "relaxed_in": "r²SCAN+rVV10", "starting_structure": "a calculated one from the Alexandria database"}, "values": {"unscreened_plasma_energy_of_free_electrons_eV": 1.7, "least_unscreened_plasma_energy_over_polarisations_eV": 1.59, "polarisation_of_plasmon_and_onset": "along c", "lowest_plasmon_eV": 15.85, "interband_onset_eV": null, "reflectance_percent": {"450 nm": 59, "550 nm": 59, "633 nm": 58, "650 nm": 58}, "permittivity_at_633_nm": {"ε1": 20, "ε2": 37}, "interband_ε2": {"0.5 eV": 4.8, "0.75 eV": 7.7, "1 eV": 13, "1.25 eV": 19, "1.5 eV": 22, "2 eV": 37, "3 eV": 23, "5 eV": 6.8}, "colour_CIELAB": {"L*": 81, "a*": -1, "b*": 0, "C*": 1}, "sunlight_absorbed_by_an_opaque_piece_percent": 46, "daylight_through_a_10_nm_film_percent": 12, "width_of_hyperbolic_range_eV": 0.0, "absorption_of_a_small_sphere_in_water_um2_per_um3": {"400 to 700 nm": 7.2, "700 to 1350 nm": 1.7}, "mean_interband_ε2_from_800_to_2500_nm": 13}, "ground_state": {"method": "r²SCAN+rVV10", "program": "dft", "energy_above_hull_meV_per_atom": 39, "magnetic_order": "none"}, "notes_on_the_results": {"notes": ["The free electrons' plasma energy is 1.70 eV (1.6 along a, 1.7 along b and 1.8 along c). The plasmon is given for light polarised along c, where the crystal conducts best. That polarisation's ε₁ first rises through zero at 0.30 eV, but with an ε₂ of 13 that is too damped to count as a plasmon. The lowest zero that is sharp, or has little loss, is the plasmon at 15.85 eV.", "Up to 8 eV, the mean ε₂ of the transitions between bands has a local peak of 37 at 2.0 eV. For light polarised along c, the ε₂ of the transitions between bands is already over 1 at 0.3 eV, the lowest energy that is looked at, so no onset is given. A clear window, in which it stays under 1 just above the plasmon, is looked for only where the plasmon lies under 5 eV.", "At 633 nm, by axis, ε is 11 + 52i along a, 23 + 15i along b and 26 + 43i along c. Depending on the polarisation, it reflects 66% along a, 48% along b and 61% along c, a contrast of 18 points.", "The absorption of a small sphere of it in water has no strong, clear peak between 0.5 and 5 eV, but rises to 72 μm² per μm³ by 5 eV. The sphere's plasmon needs ε₁ near −3.5 and a small ε₂.", "From 2.09 eV to 3.58 eV, ε₁ is negative for one polarisation and positive for another, and that is the widest of several such stretches. But to count as hyperbolic it has to be larger in size than ε₂ in both, and no such range is 0.05 eV wide. Within that stretch it comes nearest at 2.87 eV, where ε is −11 + 24i along a, 9.9 + 22i along b and −7.3 + 32i along c.", "The remaining notes are on the crystal's structure and ground state.", "Another structure of this formula, a measured one (COD 9009655) in space group R-3m, lies 38 meV per atom below the crystal."]}, "run_times": {"this_property": ["r²SCAN+rVV10 single point with independent-particle optics (4 atoms, 480 k-points, 240-point k-mesh for the optics, 66 bands, k·p interpolation between the k-points): 44 s on 4 vCPUs (AMD EPYC)."]}}